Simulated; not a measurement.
{"formula": "ZnIn2SnP4", "space_group": "I-42m", "property": "point defect", "of": {"defect": "Sn vacancy"}, "method": {"name": "r²SCAN supercell at one k-point, searched from several starting structures in PBEsol, corrected for its size, and set against HSE06's band edges", "program": "VASP 6.6.1, with our DFT code for the band edges and the permittivity, and pydefect 0.10.1 for the correction", "known_error": "This sort of defect wasn't checked systematically, but donors' levels deeper than 0.1 eV were 0.4 eV from measured ones on average, and anion vacancies' 0.6 eV; formation energies were 0.5 eV off for Schottky and Frenkel pairs, nearly all in halides, and a like calculation of neutral oxygen vacancies was 0.8 eV off."}, "notes": ["At a charge of −2 or above, the vacancy's holes can bond the anions around it in many ways. So further starting structures brought those anions together, or moved one towards the empty site. The most promising new structures, if any, were also relaxed in r²SCAN, and count where it finds them clearly lower. A still lower one isn't ruled out."], "structure": {"cell": {"a": 5.775, "c": 11.587}, "sites": [["Zn", "2a", 0, 0, 0], ["In", "4d", 0, 0.5, 0.25], ["Sn", "2b", 0, 0, 0.5], ["P", "8i", 0.2401, 0.2401, 0.1189]], "relaxed_in": "r²SCAN", "starting_structure": "a calculated one, made by putting other elements into a structure from the Materials Project or the Crystallography Open Database and relaxing it with the learned potential PET-OMat"}, "values": {"host_band_gap_eV": 1.46, "stable_charges": [2, 0], "transition_levels": [{"charges": "+2/0", "above_valence_band_eV": 0.38, "below_conduction_band_eV": 1.08}], "formation_energy_with_fermi_level_at_valence_band_top_eV": {"+2": 1.52, "+1": 2.11, "0": 2.29, "-2": 5.85, "-3": 7.37, "-4": 8.91}, "formation_energy_with_fermi_level_in_mid_gap_eV": 2.29, "growth_for_these_energies": {"favours_the_defect": "most", "chemical_potentials_from_elements_at_0_K_eV": {"Sn": -0.1}, "in_equilibrium_with": ["the phases into which the crystal would decompose, in its place", "solid ZnSnP₂ from the Materials Project", "solid ZnP₂ from the Materials Project"]}, "opposite_growth": {"chemical_potentials_from_elements_at_0_K_eV": {"Sn": 0.0}, "in_equilibrium_with": ["the phases into which the crystal would decompose, in its place", "elemental Sn"], "adds_to_formation_energy_eV": 0.1}, "capture_of_a_carrier": {"charge_before": 2, "captures": "electron", "zero_phonon_line_eV": 0.87, "relaxation_energy_eV": 0.52, "mean_phonon_energy_meV": 12, "huang_rhys_factor": 44.6, "classical_barrier_to_nonradiative_capture_eV": 0.06, "emission_peak_if_radiative_eV": null, "emission_width_at_300_K_eV": null}}, "ground_state": {"method": "r²SCAN", "program": "our DFT code", "energy_above_hull_meV_per_atom": 8, "magnetic_order": "none"}, "notes_on_the_results": {"notes": ["Charges from +2 to −4 were calculated, in a supercell of 48 atoms whose images lie 10.8 Å apart. There, at one mean-value k-point, away from Γ, VASP relaxed 42 defect structures with PBEsol, and then, with r²SCAN, the best at each charge that the defect held. A relaxation stops, often at its first step in the second functional, once it is predicted to gain under 4 meV more in the first or 8 meV in the second, and that gain is counted. One that runs out of steps may have up to 50 meV left. The size correction (after Kumagai and Oba) uses a static permittivity of 12.8.", "Aligned by the mean electrostatic potential, HSE06's valence-band top lies 0.26 eV below r²SCAN's, and its conduction-band bottom 0.12 eV above r²SCAN's, whose gap is 1.08 eV with the supercell's settings. These values leave out spin–orbit coupling, which narrows the ground state's gap by 0.03 eV. Unless it is said below, a deep level stays put while those edges move, so its depth changes by that edge's shift.", "The level (+2/0) takes more than one electron at once (negative U), and there the charge +1 lies 0.20 eV higher. No negative state was found to be stable in the gap (though the crossing (0/−2) lies only 0.32 eV inside the conduction band).", "At a charge of 0, one P atom nearby moves 2.6 Å, into the empty site, and then has 3 P at 2.26 Å. At a charge of +2, one P atom nearby moves 2.5 Å, into the empty site, and then has 3 P at 2.26 Å.", "At a charge of −2 it or the atoms near it can rearrange, but the best such structure that was found misses being stable by 0.65 eV where it comes nearest: one P atom nearby moves 2.6 Å, into the empty site, and then has 3 P at 2.25 to 2.28 Å.", "These energies put the crystal 8 meV per atom above its competing phases of other formulas, which is within the functional's error, so it is taken as level with them, which narrows the chemical potentials' range or fixes them.", "At a charge of +2 the defect can capture an electron from the conduction-band bottom, which frees 0.87 eV. The atoms then move, by 8.7 amu^½ Å in mass-weighted distance, and give 0.52 eV to phonons, so the emission peaks at 0.36 eV. By the forces that set off that motion, the phonons' mean energy is 12 meV, and so the Huang–Rhys factor is 45. That makes the band 0.18 eV wide at half its height in the cold, and 0.39 eV at 300 K. The two states' parabolas cross 0.06 eV up, which is the classical barrier to capture without light. Any error in HSE06's gap passes into these energies. This capture is at the level (+2/+1), 0.58 eV above the valence-band top and 0.87 eV below the conduction-band bottom. That isn't among the levels above, since the state at a charge of +1 misses being stable by 0.20 eV where it comes nearest. In that state, with one unpaired electron and 42% of the atoms' spin on two In, one P atom nearby moves 2.6 Å, into the empty site, and then has 3 P at 2.24 to 2.27 Å. Stiff modes rule the phonons' mean energy, so the Huang–Rhys factor is a lower bound. By these energies so much of what the capture frees goes to phonons that it would hardly give light, so its peak and width are only for information. In our tests in GaN, this method's emission peaks were 0.15 to 0.9 eV too low.", "The size correction reaches 3.4 eV, so the energy at a charge of −3 and −4 is less sure. At a charge of 0 and +2 it has in effect become P on Sn's site beside a vacancy of P. No barrier to that change was calculated, so a plain vacancy may persist, with other levels. Only the nearest neighbours are listed, so longer bonds may be left out.", "The remaining notes are on the crystal's structure and ground state.", "At its size, the gap in r²SCAN is typically 20 to 40% too narrow, by our tests, and can be under half the real one."]}, "run_times": {"this_property": ["Our DFT code, r²SCAN single point (8 atoms, 75 k-points): 7 s on 4 vCPUs (AMD EPYC).", "Our DFT code, HSE06 single point with band energies (8 atoms, 75 k-points, bands at 3 k-points): 55 s on 16 vCPUs (AMD EPYC).", "Our DFT code, r²SCAN single point with band energies (8 atoms, 5×5×5 k-mesh, bands at 4 k-points): 8 s on 4 vCPUs (AMD EPYC).", "Our DFT code, r²SCAN DFPT Γ-point phonons, permittivity and Born charges with their ground state (8 atoms, 147 k-points, 8×8×8 k-mesh for the density and further k-points of its own for the field's response): 92 s on 16 vCPUs (AMD EPYC).", "pydefect, finite-size charge corrections, 39 runs: 2 to 3 s each on 4 vCPUs, summing to 99 s.", "Its runs, timed or not, include those on the perfect crystal, and any on an element, but not those behind its hull of competing phases."]}}